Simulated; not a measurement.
{"formula": "BaSr2MnBr8", "space_group": "P2/m", "property": "band gap", "method": {"name": "HSE06, without phonons or spin–orbit coupling", "program": "dft"}, "notes": ["The least direct gap is taken within one spin.", "Excitations within a partly filled d shell can absorb light far below this gap.", "Coordinates of k are in the reciprocal axes of the conventional cell.", "The remaining notes are on the crystal's structure and ground state.", "r²SCAN+U+rVV10 can choose the wrong magnetic order, or give one to a crystal that really has none."], "caution": "The crystal's structure or ground state is in some doubt; see the notes after the results.", "values": {"band_gap_eV": 4.74, "gap_type": "indirect", "valence_top_at": "zone-boundary point k = (0, 0.5, 0)", "conduction_bottom_at": "Γ", "least_direct_gap_eV": 4.78, "least_direct_gap_at": "Γ", "sizes_of_the_largest_moments_within_atomic_spheres_μB": {"Mn": 4.58}}, "structure": {"cell": {"a": 6.745, "b": 9.088, "c": 6.912, "beta": 90.21}, "sites": [["Ba", "1a", 0, 0, 0], ["Sr", "2l", 0.5, 0.2648, 0.5], ["Mn", "1b", 0, 0.5, 0], ["Br", "2m", 0.2558, 0, 0.6199], ["Br", "2n", 0.2316, 0.5, 0.6708], ["Br", "4o", 0.2378, 0.2866, 0.1423]], "relaxed_in": "r²SCAN+U+rVV10 (U = 1.7 eV on Mn)", "starting_structure": "a calculated one from the Alexandria database"}, "ground_state": {"method": "r²SCAN+U+rVV10", "program": "dft", "energy_above_hull_meV_per_atom": 91, "band_gap_eV": 4.04, "magnetic_order": "ferromagnetic", "kind_of_order_is_decided_in_this_method": false}, "notes_on_the_results": {"notes": ["Both edges belong to the majority spin.", "The remaining notes are on the crystal's structure and ground state.", "The magnetic order is undecided, since the lowest states are too close to rank with confidence.", "The gap depends on the order: in r²SCAN+U+rVV10 and on the same k-points, another state, with opposed spins and no net moment, has a gap that is 0.27 eV wider."], "on_the_method": {"known_error": "We have no test on such salts of divalent manganese, and in our tests on ten ionic halides without moments, to which it gave 4 to 6 eV, HSE06 was 1.1 to 2.6 eV narrower than the measured band gap."}}, "run_times": {"this_property": ["HSE06 single point with band energies (12 atoms, 16 k-points, bands at 6 k-points, spin-polarised): 16 s on 16 vCPUs (AMD EPYC)."]}}